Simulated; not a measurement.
{"formula": "LiReO4", "space_group": "P-1", "property": "surface energy and band edges", "of": {"face": "(0 0 1)", "termination": "3 O, with Li at 0.15 Å beneath it as cut"}, "method": {"name": "r²SCAN on a slab, with HSE06 for the band edges that are marked so", "program": "dft", "known_error": "In our tests on ten faces, ionisation energies were on average 0.4 eV off in HSE06 and 0.8 in r²SCAN, and up to 1.1 and 1.7 too low (MgO), and seven faces' affinities 0.3 and 0.4 eV off on average, and up to 0.9 and 1.2; the surface energy is untested."}, "notes": ["The cut breaks 7.0 Li–O (2.05 to 2.07 Å) bonds per nm², for the two new faces together.", "The slab is bare and stoichiometric. A learned potential (PET-OMat) chose its cut and starting positions, from which r²SCAN relaxed it, with its middle held. A reconstruction may have been missed.", "The values leave out spin–orbit coupling.", "The remaining notes are on the crystal's structure and ground state.", "The gap in r²SCAN is typically 20 to 30% too narrow, by our tests."], "structure": {"cell": {"a": 6.907, "b": 8.411, "c": 9.675, "alpha": 96.77, "beta": 106.96, "gamma": 101.44}, "sites": [["Li", "2i", 0.0345, 0.1187, 0.2858], ["Li", "2i", 0.2547, 0.6986, 0.9104], ["Li", "2i", 0.4648, 0.3091, 0.509], ["Re", "2i", 0.0243, 0.2937, 0.6219], ["Re", "2i", 0.2973, 0.4046, 0.1598], ["Re", "2i", 0.4946, 0.0074, 0.2441], ["O", "2i", 0.0181, 0.1198, 0.7011], ["O", "2i", 0.0576, 0.279, 0.147], ["O", "2i", 0.1376, 0.2767, 0.4837], ["O", "2i", 0.1606, 0.4673, 0.7541], ["O", "2i", 0.2279, 0.6916, 0.4559], ["O", "2i", 0.2513, 0.5687, 0.0766], ["O", "2i", 0.2707, 0.8728, 0.7574], ["O", "2i", 0.344, 0.9103, 0.0691], ["O", "2i", 0.3582, 0.1296, 0.3173], ["O", "2i", 0.4296, 0.297, 0.0719], ["O", "2i", 0.4457, 0.478, 0.3431], ["O", "2i", 0.4544, 0.1394, 0.6504]], "relaxed_in": "r²SCAN", "starting_structure": "a measured one from the Crystallography Open Database", "slab": {"atoms": 108, "thickness_A": 27.3, "surface_cell": {"a": 6.91, "b": 8.41, "gamma": 101.4}}}, "values": {"surface_energy_J_per_m2": 0.17, "ionisation_energy_eV": 8.63, "electron_affinity_eV": 3.98, "ionisation_energy_hse06_eV": 9.41, "electron_affinity_hse06_eV": 3.67, "gap_at_face_eV": 4.64, "tensile_surface_stress_averaged_over_directions_N_per_m": 0.1, "outer_atoms_move_out_from_slab_middle_A": {"O": {"least": -0.08, "greatest": 0.06}}}, "ground_state": {"method": "r²SCAN", "program": "dft", "energy_above_hull_meV_per_atom": 0, "magnetic_order": "none"}, "run_times": {"this_property": ["The learned potential PET-OMat, first guess at the structure, which DFT may not use (36 atoms): 20 s on 4 vCPUs (AMD EPYC).", "The learned potential PET-OMat, screening and relaxations of candidate slabs, 4 runs: from 2.2 min (at most 128 atoms, 1 face) to 21 min (at most 128 atoms, 14 faces) on 16 vCPUs (AMD EPYC), summing to 33 min.", "r²SCAN relaxation in a fixed cell, 6 runs (6 k-points, cell with vacuum): from 26 s (72 atoms, 5 steps) to 67 s (108 atoms, 6 steps) on 16 vCPUs (AMD EPYC), summing to 4.2 min.", "r²SCAN single point, 13 runs: from 9 s (36 atoms, 24 k-points) to 58 s (108 atoms, 9 k-points, cell with vacuum) on 16 vCPUs (AMD EPYC), summing to 5.4 min.", "r²SCAN single point with band energies, 4 runs: from 6 s (36 atoms, 18 k-points, bands at 1 k-point) to 1.9 min (108 atoms, 9 k-points, bands at 17 k-points, cell with vacuum) on 16 vCPUs (AMD EPYC), summing to 4.5 min.", "r²SCAN single point with band energies (36 atoms, 12 k-points, bands at 1 k-point): 17 s on 4 vCPUs (AMD EPYC).", "HSE06 single point with band energies (36 atoms, 12 k-points, bands at 5 k-points): 30 s on 16 vCPUs (AMD EPYC).", "HSE06 single point, 3 runs (72 atoms, 4 k-points, cell with vacuum): 73 to 97 s each on 16 vCPUs (AMD EPYC), summing to 4.3 min.", "Together these used 14 vCPU-hours.", "These runs were for 3 cuts of its faces together."]}}